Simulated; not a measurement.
{"formula": "La3MgAlS7", "space_group": "P6_3", "property": "point defect", "of": {"defect": "Mg vacancy"}, "method": {"name": "HSE06 supercell at one k-point, with the atoms held where r²SCAN left them after a search in PBEsol, and corrected for its size", "program": "VASP 6.6.1, with our DFT code for the band gap and the permittivities, and pydefect 0.10.1 for the correction"}, "notes": ["Charges from +2 to −2 were calculated, in a supercell of 48 atoms whose images lie 10.3 Å apart. There, at one mean-value k-point, away from Γ, VASP relaxed 24 defect structures with PBEsol, and then, with r²SCAN, the best at each charge that the defect held. A relaxation stops, often at its first step in the second functional, once it is predicted to gain under 4 meV more in the first or 8 meV in the second, and that gain is counted. One that runs out of steps may have up to 50 meV left. The size correction (after Kumagai and Oba) uses a static permittivity of 15.4 to 20.0 by axis.", "At a charge of 0 or above, the vacancy's holes can bond the anions around it in many ways. So further starting structures brought those anions together, or moved one towards the empty site. The most promising new structures, if any, were also relaxed in r²SCAN, and count where it finds them clearly lower. A still lower one isn't ruled out. Much of the conduction-band bottom lies on La, whose 4f levels r²SCAN misplaces, so the defect's levels are less sure than usual.", "Only the nearest neighbours are listed, so longer bonds may be left out.", "The remaining notes are on the crystal's structure and ground state.", "The gap in r²SCAN is typically 20 to 30% too narrow, by our tests."], "caution": "Some of these results are doubtful; see the notes after them.", "values": {"host_band_gap_eV": 3.37, "stable_charges": null, "transition_levels": [{"charges": "+2/0", "above_valence_band_eV": null, "below_conduction_band_eV": null}, {"charges": "0/-2", "above_valence_band_eV": 0.76, "below_conduction_band_eV": 2.61}]}, "structure": {"cell": {"a": 10.251, "c": 6.116}, "sites": [["La", "6c", 0.1396, 0.376, 0], ["Mg", "2a", 0, 0, 0.2909], ["Al", "2b", "1/3", "2/3", 0.4201], ["S", "2b", "1/3", "2/3", 0.7834], ["S", "6c", 0.0886, 0.234, 0.5473], ["S", "6c", 0.1031, 0.5833, 0.2743]], "relaxed_in": "r²SCAN", "starting_structure": "a calculated one from the Materials Project"}, "ground_state": {"method": "r²SCAN", "program": "our DFT code", "energy_above_hull_meV_per_atom": 0, "magnetic_order": "none"}, "notes_on_the_results": {"notes": ["VASP then ran HSE06 on four of the defect's structures and on the perfect cell, with the atoms held. Those are the states that were stable in r²SCAN or might become so, and the hybrid hasn't tested any other charge. The valence-band top is the perfect cell's highest level, moved by r²SCAN's step from its k-point to the true top, and the gap of 3.4 eV is HSE06's by our DFT code.", "As the Fermi level rises through the gap, the defect's charge seems to go from +2 to 0, then −2. (+2/0) isn't settled: at a charge of +1, its electron might trap itself in so polar a crystal, and no distortion that would trap it was calculated. Whatever that state's energy, the charges +2 and 0 cross 0.56 eV above the valence-band top and 2.81 eV below the conduction-band bottom. The charge of 0 may not be stable at all, since the state at a charge of +1 may lie lower. (0/−2) lies 0.76 eV above the valence-band top and 2.61 eV below the conduction-band bottom. It takes more than one electron at once (negative U), and there the charge −1 lies 0.36 eV higher.", "Counting from the valence-band top, the study from r²SCAN's energies, in the same gap, has (+2/0) unsettled at 0.53 eV; (0/−2) at 0.66 eV.", "At a charge of −2, its 6 nearest S (at first 2.57 to 2.62 Å away) move about 0.15 Å outwards, and its 2 nearest Mg (at first 3.06 Å away) move about 0.15 Å inwards. At a charge of 0, one S atom nearby moves 1.0 Å towards the site, and then has 1 S at 2.10 Å, while one other S atom moves 0.7 Å towards the site. At a charge of +2, one S atom nearby moves 2.2 Å, into the empty site, and then has 2 S at 2.16 Å.", "The study in r²SCAN has these doubts, which the hybrid hasn't tested. With the Fermi level at the valence-band top, Al on Mg's site and a distant vacancy of Al together cost 2.0 eV less, so there this vacancy may turn into such a pair.", "HSE06 often makes so wide a gap too narrow, by a few tenths of an eV or, in the widest, by over 2 eV, so levels may lie further from one edge or both than is given, and one just inside the true gap may be missed."], "on_the_method": {"known_error": "This sort of defect wasn't checked systematically, but donors' levels deeper than 0.1 eV were 0.3 eV from measured ones on average, and anion vacancies' 0.5 eV."}}, "run_times": {"this_property": ["Our DFT code, r²SCAN single point (24 atoms, 36 k-points): 25 s on 4 vCPUs (Intel Xeon).", "Our DFT code, HSE06 single point with band energies (24 atoms, 36 k-points, bands at 1 k-point): 2.5 min on 32 vCPUs (Intel Xeon).", "Our DFT code, r²SCAN single point with band energies (24 atoms, 45 k-points, bands at 4 k-points): 27 s on 4 vCPUs (Intel Xeon).", "Our DFT code, r²SCAN DFPT Γ-point phonons, permittivity and Born charges with their ground state (24 atoms, 36 k-points, further k-points of its own for the field's response): 2.2 min on 16 vCPUs (AMD EPYC).", "pydefect, finite-size charge corrections, 28 runs: 1 to 5 s each on 4 vCPUs, summing to 60 s.", "Its runs, timed or not, include those on the perfect crystal, and the semilocal search for the defect's structures."]}}